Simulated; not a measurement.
{"formula": "K2UTaO6", "space_group": "Fm-3m", "property": "effective masses", "method": {"name": "r²SCAN+U without spin–orbit coupling or phonons, as the bare bands' conductivity masses, averaged over each edge's carriers at 300 K", "program": "The DFT code and BoltzTraP2 26.3.1"}, "notes": ["The distance to the next band is the least at one k-point, among the states within 0.1 eV of the edge.", "The masses are averaged over magnetic domains.", "The moments are held in their order, which a real crystal may have lost at 300 K. Another order, even of nearly the same energy, can halve or double a heavy mass.", "Values are capped at 50 mₑ. A heavier mass is only rough, and the interpolation's noise can make it far too light.", "These masses can depend strongly on the U, and with the same U two codes differed by a quarter in one of our tests. Real carriers in such a crystal may hop as small polarons, which are left out.", "In reality an actinide's 5f bands are much changed by spin–orbit coupling and by correlation, which are left out, so the figures for any edge that is made of them are only a rough guide.", "The remaining notes are on the crystal's structure and ground state.", "The ground state's moments on uranium are the spins alone, without the orbital moments that spin–orbit coupling brings. The real moments on uranium, and their order, may be quite different, or they may vanish.", "In our tests on UO₂, CeO₂ and CeF₃, the gap in r²SCAN+U was about 1 to 3 eV too narrow (against the measured gaps in Chen and Kaltsoyannis, J. Phys. Chem. C 126, 11426, 2022; Lukens et al., Chemical Science, 2023; and Itoh et al., Journal of Luminescence, 2009).", "With spin–orbit coupling a gap in r²SCAN+U is usually too narrow, so it needn't be nearer the real one than the gap without.", "r²SCAN+U can choose the wrong magnetic order, or give one to a crystal that really has none."], "caution": "Some of these results are doubtful; see the notes after them.", "structure": {"cell": {"a": 8.303}, "sites": [["K", "8c", 0.25, 0.25, 0.25], ["U", "4a", 0, 0, 0], ["Ta", "4b", 0.5, 0.5, 0.5], ["O", "24e", 0.2599, 0, 0]], "relaxed_in": "r²SCAN+U (U = 1 eV on uranium)", "starting_structure": "a calculated one from the Alexandria database"}, "values": {"electron_mass_mₑ": 2.3, "electron_density_of_states_mass_mₑ": 8.6, "effective_density_of_conduction_states_at_300_K_per_cm3": 6.3e+20, "distance_to_the_next_conduction_band_of_its_spin_eV": 0.0, "hole_mass_mₑ": "over 50", "hole_density_of_states_mass_mₑ": 39, "effective_density_of_valence_states_at_300_K_per_cm3": 6.2e+21, "distance_to_the_next_valence_band_of_its_spin_eV": 0.89}, "ground_state": {"method": "r²SCAN+U", "program": "dft", "energy_above_hull_meV_per_atom": 10, "magnetic_order": "antiferromagnetic"}, "notes_on_the_results": {"notes": ["Two bands of one spin meet at the conduction bottom, to within 5 meV.", "Holes: 2900 mₑ in all directions. Their density-of-states mass, with all bands and valleys, is 39.4 mₑ. At the edge's own wavevector, the next band of its spin lies 1.08 eV lower. Among the states within 0.1 eV of the edge, that vertical distance falls to about 0.89 eV.", "The magnetic cell is twice as large as the crystal's primitive cell. That folds the bands, so the next band can be the same one, brought from another wavevector."], "on_the_method": {"known_error": "We have no test on magnets or on bands as narrow as its holes', whose masses depend strongly on the functional and the U, and whose real carriers often hop as small polarons."}}, "run_times": {"this_property": ["r²SCAN+U single point with band energies, 6 runs (20 atoms, 256 k-points, spin-polarised): from 25 s (bands at 1 k-point) to 99 s (bands at 320 k-points) on 16 vCPUs (Intel Xeon), summing to 6.3 min.", "BoltzTraP2, band interpolation and Boltzmann transport (20 atoms, 14 bands, 430 irreducible k-points): 7 s on 4 vCPUs (AMD EPYC).", "Together these used 1.7 vCPU-hours."]}}